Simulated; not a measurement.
{"formula": "Hf6InN", "space_group": "R-3", "property": "orbital make-up of the electronic states", "method": {"name": "r²SCAN, with Löwdin's projections of the states", "program": "our DFT code", "known_error": "In our tests on 61 crystals, our DFT code and VASP agreed within 0.05 eV on a centre and 1 point on a share nine times in ten, but another choice of orbitals often changes a share by 10 to 60% of itself, and typically moves a centre by 0.1 eV, or by 0.3 for an early metal's d and 0.7 for a metal's p."}, "notes": ["Our DFT code projects the states on free atoms' orbitals, made orthogonal by Löwdin's method, and our own script averages over energy, so counts and shares are approximate.", "A shell's centre is the mean energy of the middle 80% of its filled states, over all its element's atoms, and its marks are the means around their 10% and 90% points. Its count includes its share of the bonds, so a formally empty shell has one too.", "What a shell has below the lowest energy that is counted, as in the 2s bands of N, O and F, is left out, so its count can be short.", "Energies are from the Fermi level, and states are counted down to −12 eV, or −17 for In 5s. A shell may have gaps between its marks, so its centre is a mean and needn't be a level. Weight in a distant band can pull a mark far out, and the centre too.", "Densities of states are of both spins, and are converged to about 5%, except beside narrow peaks and in dips. Those at the Fermi level are averaged over about 0.1 eV, so beside a steep edge they take in its tail.", "The rest of the states lies in shells that aren't named, such as most elements' outer s, or in no orbital, as between the atoms. Most metals' empty p shells aren't projected on, so their neighbours' counts and shares take in part of that weight.", "These states are calculated without spin–orbit coupling, which would split Hf 5d and In 5p."], "values": {"filled_shells": {"Hf 5d": {"electrons_per_atom": 2.9, "centre_eV": -1.75, "lower_mark_eV": -5.0, "upper_mark_eV": -0.3}, "In 5s": {"electrons_per_atom": 1.1, "centre_eV": -6.45, "lower_mark_eV": -7.5, "upper_mark_eV": -4.1}, "In 5p": {"electrons_per_atom": 2.6, "centre_eV": -2.54, "lower_mark_eV": -4.8, "upper_mark_eV": -0.9}, "N 2p": {"electrons_per_atom": 4.1, "centre_eV": -5.4, "lower_mark_eV": -6.2, "upper_mark_eV": -2.6}}, "states_at_the_fermi_level_per_eV_per_atom": 0.74, "mean_states_per_eV_per_atom_in_ranges_from_the_fermi_level": {"−1.5 to 0 eV": 0.85, "−0.3 to 0 eV": 0.77, "0 to 0.3 eV": 0.65, "0 to 1.5 eV": 0.7}, "shares_at_the_fermi_level_percent": {"Hf 5d": 87, "In 5p": 3, "N 2p": 2, "the rest": 8}, "states_at_the_fermi_level_per_eV_per_atom_of_its_element": {"Hf 5d": 0.86, "In 5s": 0.015, "In 5p": 0.15, "N 2p": 0.1}}, "structure": {"cell": {"a": 8.468, "c": 7.592}, "sites": [["Hf", "18f", 0.0723, 0.2483, 0.6601], ["In", "3a", 0, 0, 0], ["N", "3b", 0, 0, 0.5]], "relaxed_in": "r²SCAN", "starting_structure": "a calculated one from the Alexandria database"}, "ground_state": {"method": "r²SCAN", "program": "our DFT code", "energy_above_hull_meV_per_atom": 67, "magnetic_order": "none"}, "notes_on_the_results": {"notes": ["Within 1.5 eV of the Fermi level the density of states, per eV and atom and averaged over about 0.1 eV, is highest (1.12) at −1.30 eV. It stays above half of that from −2.33 to +0.23 eV, which reaches beyond those 1.5 eV. Within 1.5 eV of the Fermi level it is lowest (0.47) at the upper end of that range."]}, "run_times": {"this_property": ["Our DFT code, r²SCAN single point with density of states (8 atoms, 7×7×7 k-mesh, 13×13×13 k-mesh for the density of states): 39 s on 16 vCPUs (AMD EPYC)."]}}